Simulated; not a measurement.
{"formula": "Eu3Pd4As4", "space_group": "Pmmm", "property": "altermagnetism and spin splitting", "method": {"name": "r²SCAN", "program": "dft", "known_error": "Its classing of a given order agreed with a second analysis for all 137 antiferromagnets in our tests, so it is as sure as the calculated order and structure."}, "notes": ["The remaining notes are on the crystal's structure and ground state.", "r²SCAN puts Eu's filled 4f levels too high, which narrows the gap of a compound of divalent Eu or closes it, and its volume can be 5% too small.", "r²SCAN can choose the wrong magnetic order in a metal."], "structure": {"cell": {"a": 4.16, "b": 4.307, "c": 12.764}, "sites": [["Eu", "1a", 0, 0, 0], ["Eu", "2r", 0, 0.5, 0.2987], ["Pd", "1c", 0, 0, 0.5], ["Pd", "1h", 0.5, 0.5, 0.5], ["Pd", "2s", 0.5, 0, 0.1898], ["As", "2s", 0.5, 0, 0.3828], ["As", "2t", 0.5, 0.5, 0.0997]], "relaxed_in": "r²SCAN", "starting_structure": "a calculated one from the Materials Project"}, "values": {"is_altermagnet": false, "largest_spin_moment_within_a_sphere_μB": 6.76}, "ground_state": {"method": "r²SCAN", "program": "dft", "energy_above_hull_meV_per_atom": 0, "magnetic_order": "antiferromagnetic"}, "notes_on_the_results": {"notes": ["In the calculated order, spins are opposed in all of the Eu1–Eu1 pairs at 4.16 Å and in all of the Eu2–Eu2 pairs at 4.16 Å. An element's sites are numbered as they come in the structure. The real crystal's pattern can be another.", "It isn't an altermagnet, since a translation takes one spin's atoms to the other's, which makes the two spins' bands the same at every k-point. None of the orders that were searched is one."]}}